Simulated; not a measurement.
{"formula": "HgSe", "space_group": "Fm-3m", "property": "relaxed structure and formation energy", "method": {"name": "r²SCAN", "program": "dft", "known_error": "On compounds other than oxides and halides in our tests, it missed measured formation enthalpies by 0.06 eV per atom and volumes by 1.6% on average. Its competing phases and elements may have used one too. Put on one zero, their energies agreed within 0.13 meV per atom in nine of ten, but about one magnetic run in fifty ended in another state."}, "notes": ["A learned potential took the relaxation's first steps, and DFT finished it. No distortion of lower symmetry was looked for, except any that an order of spins or orbitals brings, so the crystal may be unstable against one.", "The values with spin–orbit coupling rest on a further run, with no atom moved. All the others leave it out.", "The hull is built from a list of measured and predicted phases of these elements, in the same method. Most of those were relaxed by a learned potential and then loosely by DFT, which in a few left the potential's cell as it was.", "The states at the Fermi level are averaged over about 0.1 eV.", "A real form can lie above another if it is made at high pressure or temperature. DFT can also misrank two forms, as r²SCAN puts rutile above anatase, and hcp Co above bcc."], "caution": "Some of these results are doubtful; see the notes after them.", "structure": {"cell": {"a": 5.738}, "sites": [["Hg", "4a", 0, 0, 0], ["Se", "4b", 0.5, 0.5, 0.5]], "relaxed_in": "r²SCAN", "before_relaxation": {"source": "a calculated one from the Materials Project", "space_group": "Fm-3m", "cell": {"a": 5.809}, "sites": [["Hg", "4a", 0, 0, 0], ["Se", "4b", 0.5, 0.5, 0.5]]}}, "values": {"formation_energy_eV_per_atom": -0.117, "energy_above_hull_meV_per_atom": 144, "cohesive_energy_eV_per_atom": 1.61, "band_gap_eV": 0.0, "states_at_fermi_level_per_eV_per_atom": 0.59, "unenhanced_sommerfeld_coefficient_mJ_per_K2_per_mol_of_atoms": 1.39, "density_g_per_cm3": 9.83, "volume_Å3_per_atom": 23.62, "magnetic_order": "none", "formation_energy_with_spin_orbit_eV_per_atom": -0.119, "band_gap_with_spin_orbit_eV": 0.0, "states_at_fermi_level_with_spin_orbit_per_eV_per_atom": 0.58, "dimensions_of_bonding": 3, "is_polar": false, "nearest_neighbours_Å": {"Hg–Se": 2.87}, "neighbours": {"Hg": "6 Se at 2.87 Å [HgSe₆ octahedron]", "Se": "6 Hg at 2.87 Å"}, "lowest_mixture_of_other_formulas": [{"formula": "Hg2Se", "space_group": "C2/c", "share_of_atoms": 0.75, "formation_energy_eV_per_atom": -0.141, "structure_is_from": "our own calculations"}, {"formula": "Se", "share_of_atoms": 0.25}], "energy_above_that_mixture_meV_per_atom": -11}, "measured": ["Measured on HgSe (F-43m): band gap 0.0 eV (zero-gap material).", "Measured on HgSe (F-43m): cohesive energy 344 kJ/mol (heats of formation).", "Measured on HgSe (F-43m): cohesive energy 1.82 eV per atom (298 K).", "Measured on HgSe (cubic, F-43m): density 8.21 g/cm³ (298 K).", "Measured on HgSe (F-43m): density 8.25 g/cm³ (300 K).", "Measured on HgSe (sphalerite, F-43m): formation enthalpy -59.413 kJ/mol (298 K).", "Measured on HgSe (α, F-43m): formation enthalpy -57 kJ/mol, or -0.295 eV/atom (298.15 K, evaluated from vapour pressure, emf and solubility data).", "Measured on HgSe (α, F-43m): formation enthalpy -57 kJ/mol (298.15 K, evaluated from vapour pressure, emf and solubility data).", "Measured on HgSe (F-43m): volume 27.98 Å³/atom (diffraction).", "Measured on HgSe (F-43m): volume 28.07 Å³/atom (diffraction)."], "notes_on_the_results": {"notes": ["Through its 6 Se, Hg shares edges with 12 Hg, and corners with 6 Hg (Hg–Se–Hg 180°).", "The formation energy is relative to solid Hg and trigonal Se.", "The crystal lies 144 meV per atom above another structure of this formula, one from the Materials Project in space group P3_221. That structure has a formation energy of −0.261 eV per atom and 27.9 Å³ per atom, and is listed with 6 atoms in its primitive cell. On its own mesh of k-points, that structure's gap is 1.4 eV in r²SCAN. The Materials Project or the COD lists a sample in that space group.", "Another structure of this formula, a measured one (COD 9000047) in space group F-43m, lies 139 meV per atom below the crystal.", "The relaxed crystal is itself among the listed phases, one from the Materials Project, and the Materials Project or the COD lists a sample in its space group.", "No lower state came from starting with parallel spins. The first, coarse run had moments, which died in the relaxation."]}, "run_times": {"relaxation_and_ground_state": ["r²SCAN single point, 4 runs (2 atoms): from 3 s (6×6×6 k-mesh, spin-polarised) to 4 s (11×11×11 k-mesh, spin-polarised, light settings) on 4 vCPUs, summing to 14 s.", "r²SCAN relaxation, 2 runs (2 atoms, 12×12×12 k-mesh, spin-polarised, 5 steps): 5 to 9 s each on 4 vCPUs.", "r²SCAN relaxation (2 atoms, 16×16×16 k-mesh, 4 steps): 4 s on 16 vCPUs (AMD EPYC).", "r²SCAN single point with band energies (2 atoms, 1,024 k-points, bands at 145 k-points): 4 s on 4 vCPUs (AMD EPYC).", "r²SCAN single point with density of states (2 atoms, 14×14×14 k-mesh): 5 s on 4 vCPUs (AMD EPYC).", "r²SCAN+SOC single point with density of states (2 atoms, 14×14×14 k-mesh): 9 s on 4 vCPUs (AMD EPYC).", "Together these used 4.1 vCPU-minutes."]}}